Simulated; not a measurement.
{"formula": "Y4PtGa3", "space_group": "Imm2", "property": "surface energy and work function", "of": {"face": "(1 0 1)", "terminations": ["Ga, with Y at 0.43 Å and Pt at 0.97 Å beneath it as cut", "Y, with Y at 0.53 Å, Ga at 1.09 Å, Y at 1.50 Å and Ga at 2.05 Å beneath it as cut"]}, "method": {"name": "r²SCAN on a slab", "program": "dft", "known_error": "In our r²SCAN tests, work functions were 0.2 eV too low on average and up to 0.7 (37 faces of 16 crystals), and five elements' mean surface energies within 21% of measurement; compounds' are untested."}, "notes": ["The surface stress is rough: in our test on one face of a metal, it went from 0.8 to 1.9 N/m with the mesh and the thickness.", "The cut breaks 16.6 Y–Ga (2.99 to 3.18 Å), 10.4 Y–Y (3.69 to 3.85 Å), 6.2 Y–Pt (3.01 to 3.04 Å) and 2.1 Ga–Ga (2.56 Å) bonds per nm², for the two new faces together.", "The slab's two sides differ, so its energy and stress are their means, and any pair of numbers is in the order of the terminations.", "The slab is bare and stoichiometric. A learned potential (PET-OMat) chose its cut and starting positions, from which r²SCAN relaxed it, with its middle held. A reconstruction may have been missed, and no other thickness was tried.", "The values leave out spin–orbit coupling."], "values": {"mean_surface_energy_J_per_m2": 1.43, "work_function_eV": [4.12, 3.21], "mean_tensile_surface_stress_averaged_over_directions_N_per_m": 1.2, "outer_atoms_move_out_from_slab_middle_A": [{"Ga": 0.14}, {"Y": -0.19}]}, "structure": {"cell": {"a": 3.963, "b": 4.342, "c": 21.803}, "sites": [["Y", "2a", 0, 0, 0], ["Y", "2a", 0, 0, 0.3929], ["Y", "2b", 0, 0.5, 0.1357], ["Y", "2b", 0, 0.5, 0.75], ["Pt", "2a", 0, 0, 0.5302], ["Ga", "2a", 0, 0, 0.8562], ["Ga", "2b", 0, 0.5, 0.2818], ["Ga", "2b", 0, 0.5, 0.6099]], "relaxed_in": "r²SCAN", "starting_structure": "a calculated one, made by putting other elements into a structure from the Materials Project or the Crystallography Open Database and relaxing it with the learned potential PET-OMat", "slab": {"atoms": 24, "thickness_A": 11.7, "surface_cell": {"a": 4.34, "b": 11.29, "gamma": 101.1}}}, "ground_state": {"method": "r²SCAN", "program": "dft", "energy_above_hull_meV_per_atom": 20, "magnetic_order": "none"}, "notes_on_the_results": {"notes": ["Another cut of this face gives 1.37 J/m², as the mean of its two sides."]}, "run_times": {"this_property": ["The learned potential PET-OMat, first guess at the structure, which DFT may not use (8 atoms): 10 s on 4 vCPUs (AMD EPYC).", "The learned potential PET-OMat, screening and relaxations of candidate slabs, 3 runs (at most 112 atoms): from 45 s (1 face) to 4.0 min (15 faces) on 16 vCPUs (AMD EPYC), summing to 5.8 min.", "r²SCAN relaxation in a fixed cell, 6 runs (cell with vacuum): from 15 s (8 atoms, 90 k-points, 4 steps) to 3.7 min (24 atoms, 36 k-points, 6 steps) on 16 vCPUs, summing to 8.5 min.", "r²SCAN single point, 2 runs (8 atoms, 182 k-points, cell with vacuum): 63 to 64 s each on 4 vCPUs (Intel Xeon).", "r²SCAN single point, 7 runs: from 34 s (8 atoms, 1,105 k-points) to 2.9 min (24 atoms, 70 k-points, cell with vacuum) on 16 vCPUs, summing to 12 min.", "Together these used 7.1 vCPU-hours.", "These runs were for 6 cuts of its faces together."]}}